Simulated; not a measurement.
{"formula": "CoGe2", "space_group": "C2/m", "property": "electric field gradients and quadrupole couplings", "method": {"name": "r²SCAN", "program": "dft", "known_error": "In our tests on 74 crystals, 83 quadrupole couplings of various elements lay typically 10% from the measured ones, and within 25% four times in five, though small ones can be far off."}, "notes": ["The gradients are for atoms at rest. Vzz is the tensor's principal value of largest size. A coupling is the size of eQVzz/h, for the isotope's tabulated quadrupole moment Q (Stone, IAEA, INDC(NDS)-0833, 2021). A site's number counts its element's sites in the structure's order.", "The remaining notes are on the crystal's structure and ground state.", "r²SCAN puts the magnetic metals Cr, Fe and Co too low in energy beside many of their compounds, so one that has been made can seem unstable, most of all where that element is among its competing phases."], "caution": "Some of these results are doubtful; see the notes after them.", "structure": {"cell": {"a": 8.32, "b": 3.394, "c": 7.014, "beta": 120.23}, "sites": [["Co", "4i", 0.1515, 0, 0.1915], ["Ge", "4i", 0.165, 0, 0.5588], ["Ge", "4i", 0.4041, 0, 0.1072]], "relaxed_in": "r²SCAN", "starting_structure": "a calculated one from the Alexandria database"}, "values": {"sites": {"Co": {"Vzz_1e21_V_per_m2": 1.4, "asymmetry": 0.6, "Vzz_axis": "along b", "isotope": "59Co", "quadrupole_coupling_size_MHz": 14.2, "highest_NQR_line_MHz": 2.93}, "Ge1": {"Vzz_1e21_V_per_m2": -5.72, "asymmetry": 0.57, "isotope": "73Ge", "quadrupole_coupling_size_MHz": 27.1, "highest_NQR_line_MHz": 4.4}, "Ge2": {"Vzz_1e21_V_per_m2": 7.51, "asymmetry": 0.59, "isotope": "73Ge", "quadrupole_coupling_size_MHz": 35.6, "highest_NQR_line_MHz": 5.77}}}, "ground_state": {"method": "r²SCAN", "program": "dft", "energy_above_hull_meV_per_atom": 115, "magnetic_order": "none"}, "notes_on_the_results": {"notes": ["By Löwdin's projections, Co's d orbitals hold 8.01 electrons, and dxy + dx²−y² − (dxz + dyz)/2 − dz² is −0.04, with z along the axis of Vzz. These counts move charge from anions to cations, so they compare only between sites with like neighbours, and to about 0.03 electron. A positive imbalance makes Vzz more positive, but uneven p orbitals, which aren't counted, often outweigh it.", "At Ge1 and Ge2, a coarser mesh of k-points may change the gradient by up to a quarter, or by 0.04 × 10²¹ V/m² where it is small.", "The remaining notes are on the crystal's structure and ground state.", "Another structure of this formula, one from the Materials Project in space group Cmce, lies 55 meV per atom below the crystal."]}, "run_times": {"this_property": ["r²SCAN single point with electric field gradients, 2 runs (6 atoms): 17 s (2,673 k-points) and 31 s (4,800 k-points) on 16 vCPUs (AMD EPYC).", "r²SCAN single point (6 atoms, 1,080 k-points): 32 s on 4 vCPUs (AMD EPYC).", "Together these used 15 vCPU-minutes."]}}